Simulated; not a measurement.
{"formula": "AuSbF6", "space_group": "Fm-3m", "property": "infrared spectrum", "method": {"name": "r²SCAN, from the harmonic vibrations at Γ and the Born charges", "program": "dft", "known_error": "In our tests of r²SCAN on 200 measured infrared and Raman lines of 41 crystals, half of the frequencies were within 1.6% and nine in ten within 7%, soft ones worst, but no intensity was compared with a measurement."}, "notes": ["By symmetry, the optical modes are A1g + Eg + T2g, seen in Raman spectra alone; 3T1u, seen in infrared spectra alone; and T1g + T2u, seen in neither.", "Only a few kinds of bond are examined in naming a mode's motion, so it may also stretch others.", "The lines are at their harmonic, transverse frequencies, and a negative one is imaginary. Stability away from Γ wasn't calculated. Intensities are areas, averaged over directions and for a mole of the formula as it's written. A relative one has the largest as 100, and is null where symmetry forbids the line. Only the main shares of the kinetic energy are given.", "The values leave out spin–orbit coupling.", "The remaining notes are on the crystal's structure and ground state.", "With spin–orbit coupling a gap in r²SCAN is usually too narrow, so it needn't be nearer the real one than the gap without."], "caution": "Some of these results are doubtful; see the notes after them.", "values": {"infrared_active_lines": 3, "strongest_line_cm-1": null, "as_calculated_for_the_unstable_structure": {"strongest_line_cm-1": 609, "its_intensity_km_per_mol": 1062, "total_intensity_km_per_mol": 1415, "highest_polar_longitudinal_frequency_cm-1": 645, "lines": [{"frequency_cm-1": -36, "symmetry": "T1g", "relative_intensity": null, "raman_active": false, "kinetic_energy": "F 100%", "motion": "turns SbF₆ groups"}, {"frequency_cm-1": 82, "symmetry": "T1u", "relative_intensity": 9, "raman_active": false, "kinetic_energy": "Au 53%, F 30%, Sb 16%"}, {"frequency_cm-1": 151, "symmetry": "T2u", "relative_intensity": null, "raman_active": false, "kinetic_energy": "F 100%", "motion": "bends SbF₆ groups"}, {"frequency_cm-1": 248, "symmetry": "T2g", "relative_intensity": null, "raman_active": true, "kinetic_energy": "F 100%", "motion": "bends SbF₆ groups"}, {"frequency_cm-1": 254, "symmetry": "T1u", "relative_intensity": 24, "raman_active": false, "kinetic_energy": "F 65%, Sb 34%", "motion": "bends SbF₆ groups"}, {"frequency_cm-1": 505, "symmetry": "Eg", "relative_intensity": null, "raman_active": true, "kinetic_energy": "F 100%", "motion": "stretches Sb–F antisymmetrically"}, {"frequency_cm-1": 576, "symmetry": "A1g", "relative_intensity": null, "raman_active": true, "kinetic_energy": "F 100%", "motion": "stretches Sb–F symmetrically"}, {"frequency_cm-1": 609, "symmetry": "T1u", "relative_intensity": 100, "raman_active": false, "kinetic_energy": "F 79%, Sb 21%", "motion": "stretches Sb–F antisymmetrically"}]}}, "structure": {"cell": {"a": 8.735}, "sites": [["Au", "4a", 0, 0, 0], ["Sb", "4b", 0.5, 0.5, 0.5], ["F", "24e", 0.2821, 0, 0]], "relaxed_in": "r²SCAN", "starting_structure": "a calculated one from the Alexandria database"}, "ground_state": {"method": "r²SCAN", "program": "dft", "energy_above_hull_meV_per_atom": 83, "magnetic_order": "none"}, "notes_on_the_results": {"notes": ["No line or strength counts as a value, since the structure is unstable.", "The Born charges, as means over directions and each element's atoms, are 1.38 for Au, 4.19 for Sb and −0.93 for F. A line's dipole needn't follow from the mean Born charges, since their principal values run from −1.53 to −0.63 for F. A flat surface's strongest phonon polariton, at which the permittivity is −1, lies at 634 cm⁻¹.", "An imaginary frequency means that in r²SCAN the crystal would distort along that vibration. Moving the atoms along the vibration at 36i cm⁻¹ would lower the space group to I4/m, R-3 or C2/m, or further, depending on how its components are combined.", "The remaining notes are on the crystal's structure and ground state.", "In our tests on compounds of Rh, Ir, Pd, Pt or Au with oxygen or a halogen, so narrow a gap in r²SCAN was typically 45 to 65% narrower than HSE06's, which may itself be too wide."]}, "run_times": {"this_property": ["r²SCAN DFPT Γ-point phonons, permittivity and Born charges with their ground state (8 atoms, 6×6×6 k-mesh, further k-points of its own for the field's response): 27 s on 16 vCPUs (AMD EPYC)."]}}